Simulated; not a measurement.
{"formula": "IrGaAl4", "space_group": "I4_1/amd", "property": "plasma frequency and Fermi velocity", "method": {"name": "r²SCAN", "program": "Our DFT code and BoltzTraP2 26.3.1", "known_error": "In our tests on 28 metals, its plasma frequencies missed the measured ones by 13% in the median and were mostly too high, most of all in the magnets Fe and FeSn, at 1.7 and 2.6 times the measured."}, "notes": ["BoltzTraP2 interpolated the bands from 625 irreducible k-points. The sums over the Fermi surface are at 300 K, without spin–orbit coupling. The plasma frequency is Drude's, unscreened. All electrons are taken to have one mean free path λ, which isn't calculated. Correlations that make electrons heavier are left out."], "values": {"plasma_frequency_eV": 5.35, "rms_fermi_velocity_1e5_m_per_s": 8.08, "resistivity_times_mean_free_path_1e-16_ohm_m2": 15.3, "lowest_plasma_frequency_eV": 5.27, "highest_plasma_frequency_eV": 5.5, "resistivity_times_mean_free_path_along_best_axis_1e-16_ohm_m2": 14.8, "resistivity_times_mean_free_path_along_worst_axis_1e-16_ohm_m2": 15.6}, "structure": {"origin_choice": 2, "cell": {"a": 5.962, "c": 11.786}, "sites": [["Ir", "4a", 0, 0.75, 0.125], ["Ga", "4b", 0, 0.25, 0.375], ["Al", "16f", 0.233, 0, 0]], "relaxed_in": "r²SCAN", "starting_structure": "a calculated one from the Alexandria database"}, "ground_state": {"method": "r²SCAN", "program": "our DFT code", "energy_above_hull_meV_per_atom": 14, "magnetic_order": "none"}, "repeats": [{"of": "a sum over the Fermi surface", "report": ["Fermi surface at 300 K, on the structure that our DFT code relaxed, by BoltzTraP2 on VASP's bands in r²SCAN without spin–orbit coupling.", "The plasma frequency is 5.27 eV in the ab plane and 5.49 along c, with a root mean square of 5.34. The root-mean-square velocity is 8.08 × 10⁵ m/s. On its own k-mesh and at 300 K, this sum has 0.29 states per eV and atom at the Fermi level.", "With one mean free path for all electrons, the resistivity times that path is 15.6 × 10⁻¹⁶ Ω m² in the ab plane and 14.8 along c, with a harmonic mean of 15.3.", "Each run chooses its own uniform k-mesh, which here has 7,776 points, so part of any difference from another run may be the mesh's."], "run_times": {"this_calculation": ["BoltzTraP2, band interpolation and Boltzmann transport, 4 runs (12 atoms, 6 bands): from 11 s (278 irreducible k-points) to 14 s (625 irreducible k-points) on 4 vCPUs, summing to 50 s."]}}], "notes_on_the_results": {"notes": ["The plasma frequency is 5.27 eV in the ab plane and 5.50 along c, with a root mean square of 5.35. On their own k-mesh, these sums have 0.29 states per eV and atom at the Fermi level.", "The resistivity times λ is 15.6 × 10⁻¹⁶ Ω m² in the ab plane and 14.8 along c, with a harmonic mean of 15.3."]}, "run_times": {"this_property": ["Our DFT code, r²SCAN single point with band energies (12 atoms, 200 k-points, bands at 46 k-points): 12 s on 4 vCPUs (AMD EPYC).", "Our DFT code, r²SCAN single point with band energies, 6 runs (12 atoms, 200 k-points): from 9 s (bands at 100 k-points) to 21 s (bands at 320 k-points) on 16 vCPUs (AMD EPYC), summing to 83 s.", "BoltzTraP2, band interpolation and Boltzmann transport, 4 runs (12 atoms, 6 bands): from 12 s (46 irreducible k-points) to 14 s (625 irreducible k-points) on 4 vCPUs (Intel Xeon), summing to 51 s.", "Together these used 26 vCPU-minutes."]}}